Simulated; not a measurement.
{"formula": "Ag4SiTe5", "space_group": "I4", "property": "orbital make-up of the electronic states", "method": {"name": "r²SCAN+rVV10, with Löwdin's projections of the states", "program": "our DFT code", "known_error": "In our tests on 61 crystals, our DFT code and VASP agreed within 0.05 eV on a centre and 1 point on a share nine times in ten, but another choice of orbitals often changes a share by 10 to 60% of itself, and typically moves a centre by 0.1 eV, or by 0.3 for an early metal's d and 0.7 for a metal's p."}, "notes": ["Our DFT code projects the states on free atoms' orbitals, made orthogonal by Löwdin's method, and our own script averages over energy, so counts and shares are approximate.", "A shell's centre is the mean energy of the middle 80% of its filled states, over all its element's atoms, and its marks are the means around their 10% and 90% points. Its count includes its share of the bonds, so a formally empty shell has one too.", "Energies are from the Fermi level, and states are counted down to −12 eV, or −17 for Si 3p, Te 5s and Te 5p. A shell may have gaps between its marks, so its centre is a mean and needn't be a level. Weight in a distant band can pull a mark far out, and the centre too.", "Densities of states are of both spins, and are converged to about 5%, except beside narrow peaks and in dips. Those at the Fermi level are averaged over about 0.1 eV, so beside a steep edge they take in its tail.", "The rest of the states lies in shells that aren't named, such as most elements' outer s, or in no orbital, as between the atoms. Most metals' empty p shells aren't projected on, so their neighbours' counts and shares take in part of that weight.", "These states are calculated without spin–orbit coupling, which would split Te 5p."], "values": {"filled_shells": {"Ag 4d": {"electrons_per_atom": 9.8, "centre_eV": -4.51, "lower_mark_eV": -5.4, "upper_mark_eV": -3.2}, "Si 3p": {"electrons_per_atom": 2.5, "centre_eV": null, "lower_mark_eV": null, "upper_mark_eV": -1.6}, "Te 5s": {"electrons_per_atom": 1.8, "centre_eV": -11.42, "lower_mark_eV": -12.7, "upper_mark_eV": -6.5}, "Te 5p": {"electrons_per_atom": 4.4, "centre_eV": -3.05, "lower_mark_eV": -5.8, "upper_mark_eV": -0.6}}, "states_at_the_fermi_level_per_eV_per_atom": 0.35, "mean_states_per_eV_per_atom_in_ranges_from_the_fermi_level": {"−1.5 to 0 eV": 0.51, "−0.3 to 0 eV": 0.46, "0 to 0.3 eV": 0.35, "0 to 1.5 eV": 0.28}, "shares_at_the_fermi_level_percent": {"Te 5p": 71, "Ag 4d": 13, "Si 3p": 2, "Te 5s": 2, "the rest": 13}, "states_at_the_fermi_level_per_eV_per_atom_of_its_element": {"Ag 4d": 0.11, "Si 3p": 0.08, "Te 5s": 0.011, "Te 5p": 0.49}}, "structure": {"cell": {"a": 9.194, "c": 5.798}, "sites": [["Ag", "8c", 0.1077, 0.2913, 0], ["Si", "2a", 0, 0, 0.4578], ["Te", "2a", 0, 0, 0.0127], ["Te", "8c", 0.0765, 0.2846, 0.5021]], "relaxed_in": "r²SCAN+rVV10", "starting_structure": "a calculated one from the Alexandria database"}, "ground_state": {"method": "r²SCAN+rVV10", "program": "our DFT code", "energy_above_hull_meV_per_atom": 59, "magnetic_order": "none"}, "notes_on_the_results": {"notes": ["Part of Si 3p lies far down, among the s bands, which pull its lower mark down to −11.7 eV, and can pull its centre too, which comes out at −5.07 eV, so neither is given as a value.", "Within 1.5 eV of the Fermi level the density of states, per eV and atom and averaged over about 0.1 eV, is highest (0.62) at the lower end of that range. Within 1.5 eV of the Fermi level it is lowest (0.061) at +1.40 eV."]}, "run_times": {"this_property": ["Our DFT code, r²SCAN+rVV10 single point with density of states (10 atoms, 7×7×7 k-mesh, 14×14×14 k-mesh for the density of states): 80 s on 16 vCPUs (AMD EPYC)."]}}